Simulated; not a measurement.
{"formula": "Nb6MoCo", "space_group": "I4/mmm", "property": "magnetocrystalline anisotropy and orbital moments", "method": {"name": "r²SCAN with spin–orbit coupling, in the projected form, by second variation, summed by tetrahedra", "program": "dft", "known_error": "On 20 ferromagnetic metals in our tests, given their measured structures and orders, it had the measured easy direction for 16 and the anisotropy constant within a factor of two for 10, but another order can reverse its sign. r²SCAN has no unique form for spins that can tilt. On 60 random magnets with small cells, in the DFT code but with smearing, older PAW data and coarser k-meshes, the spin–orbit part in its multicollinear form, which we trust less, differed from the projected form's by a median of 21%, and had the other sign for 6. In the projected form, second variation came within 10% of self-consistent runs for 56 of the 58 of those that had both."}, "notes": ["The anisotropy is for 0 K, and includes the dipolar energy. We haven't tested the orbital moments against measurements.", "An element's sites are numbered as they come in the structure.", "The remaining notes are on the crystal's structure and ground state.", "r²SCAN puts the magnetic metals Cr, Fe and Co too low in energy beside many of their compounds, so one that has been made can seem unstable, most of all where that element is among its competing phases.", "r²SCAN can give a metal moments that are too large, or that the real one lacks, and can choose the wrong order."], "caution": "The crystal's structure or ground state is in some doubt; see the notes after the results.", "structure": {"cell": {"a": 4.547, "c": 13.057}, "sites": [["Nb", "4e", 0, 0, 0.2478], ["Nb", "8g", 0, 0.5, 0.1199], ["Mo", "2a", 0, 0, 0], ["Co", "2b", 0, 0, 0.5]], "relaxed_in": "r²SCAN", "starting_structure": "a calculated one from the Alexandria database"}, "values": {"anisotropy_constant_MJ_per_m3": -0.053, "anisotropy_energy_meV_per_magnetic_atom": -0.045, "easy_plane_at_right_angles_to": "c", "direction_is_clear_of_the_k_point_error": true, "spin_magnetisation_T": 0.06, "orbital_moments_μB": {"spins along c": {"Nb1": -0.008, "Nb2": -0.007, "Mo": -0.002, "Co": 0.068}, "spins along a": {"Nb1": -0.006, "Nb2": -0.008, "Mo": -0.002, "Co": 0.07}}}, "ground_state": {"method": "r²SCAN", "program": "dft", "energy_above_hull_meV_per_atom": 44, "magnetic_order": "ferromagnetic", "kind_of_order_is_decided_in_this_method": false}, "notes_on_the_results": {"notes": ["Spin–orbit coupling is added to the collinear state by second variation. In r²SCAN the spin moments within atomic spheres are Nb1 −0.07, Nb2 −0.08, Mo 0.07, Co 1.52 μB.", "The spins lie in the plane at right angles to c. Along c they cost 0.045 meV per magnetic atom more, so K = −0.053 MJ/m³, to within about 0.013 from the k-points and how they are summed.", "In meV per magnetic atom, the energy along a less that along c is made of −0.042 from spin–orbit coupling in second variation with smearing, +0.001 from removing the smearing and −0.003 from the dipolar fields between the atoms (without a sample's shape). Half the change in each element's spin–orbit energy is Nb +0.028, Mo −0.035, Co −0.031. That splits what two elements cause together equally between them, and would add up to the first part if second order were exact.", "Orbital moments are means over a site's atoms, projected on orthogonalised (Löwdin) atomic orbitals, in second variation, and positive where parallel to the atom's spin.", "The anisotropy field 2|K|/M would be 2.07 T, but no field, magnetic hardness or energy product is given as a value where μ₀M is under 0.2 T.", "The dipolar part is summed over the spin density of the run without spin–orbit coupling. It leaves out each atom's field on itself, taking an atom to be all the points that lie nearest to it.", "In its projected form, r²SCAN sees the spin density only along the direction that is being tested, so a tilt of the spins away from that direction has no exchange field.", "The finest k-mesh has 2,048 points. The directions' energies are summed on it by tetrahedra, which have no smearing but converge more slowly with the k-mesh. The density, the spin and orbital moments and the elements' shares have a Gaussian smearing of 0.1 eV. The PAW data and the cutoff, of 561 eV, are the defaults of the DFT code.", "The remaining notes are on the crystal's structure and ground state.", "The magnetic order is undecided, since the lowest states are too close to rank with confidence."]}, "run_times": {"this_property": ["r²SCAN single point (8 atoms, 256 k-points, spin-polarised): 24 s on 4 vCPUs (Intel Xeon).", "NumPy and SciPy, dipolar sum over the spin density: 4 s on 4 vCPUs (Intel Xeon).", "r²SCAN single point with force-theorem magnetic anisotropy, continued from the converged state, 2 runs (8 atoms, 256 k-points, spin-polarised): 51 s and 2.5 min (2,048-point k-mesh for the non-self-consistent bands) on 4 vCPUs (Intel Xeon).", "Together these used 15 vCPU-minutes."]}}